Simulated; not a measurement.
{"material": "amorphous Al₀.₅Ho₀.₅O₁.₂₉N₀.₁₄ on 4H-SiC", "family": "amorphous insulators on GaN and silicon carbide", "design": {"channel": "4H-SiC", "host": "Ho", "guest": "Al", "share": 0.5, "nitrogen": 0.1}, "what": "one periodic stack of amorphous Al₀.₅Ho₀.₅O₁.₂₉N₀.₁₄ and 4H-SiC(0001), with two interfaces", "formula": "Al22Ho22C120H24N8O66Si120", "method": "Quenched from the melt with the learned potential PET-MAD, and partly relaxed in r²SCAN (our DFT code) with the channel's inner planes held. The barriers use this stack's line-up, HSE06 edges for the channel, and dielectric-dependent PBE0 edges for the vibrating glass. The channel is two mirrored halves, whose backs are capped with hydrogen and face each other across a gap.", "check_against_measurements": {"summary": "Barriers for holes were compared with 18 photoemission values from three groups, mostly of simple oxides on GaN. A change of insulator within one group's values was 0.63 eV off, against 1.03 eV for predicting no change, but among the metal oxides alone it was hardly better than predicting no change. Barriers for electrons failed the same check (1.6 eV off, no better than no change), and oxynitrides, the interface's own dipole and the other properties are unchecked.", "properties": {"barrier for holes": {"bar": "missed, with an error in a change of 0.63 eV, where 0.5 was allowed and predicting no change gives 1.03", "least_change_taken_as_resolved": "0.65 eV"}}, "failed": {"barrier for electrons": "an error in a change of 1.63 eV, against a bar of 0.50 and 1.60 for predicting no change"}}, "known_limit": "Against 12 measured cases on GaN and SiC, ten of this method's conduction edges were within about 0.8 eV, as often high as low. MgO's was about 3 eV too low, and that of an oxide of Al and Ti 1.5 eV too high. So a change in the barrier for electrons between insulators was no better than predicting none. Where our DFT code holds a lanthanide's 4f shell in the core, it uses pslibrary's PAW files with an added f projector. That projector was set by agreement with VASP, so a repeat in VASP isn't wholly independent.", "caveats": ["The learned potential treated Ho as Y. DFT has Ho with its 4f shell in the core, so the edges leave out any 4f levels.", "By our own rule, a cell is partly crystallised if its cations' strongest Bragg peak is over half a perfect crystal's. Glassy ones have 0.15 to 0.4 of it, and some lie between.", "The hybrid's gaps of these glasses can miss those of real films by about 2 eV either way. Silica's is 9.9 eV against a measured 8.9 (Afanas'ev and Stesmans, 2000), and MgO's barriers on GaN are 2.3 eV for holes and 0.1 for electrons, against a measured 1.2 and 2.8 (Supardan and colleagues, 2019)."], "against_photoemission": "This very pair wasn't compared. In the check's Al₂O₃ on 4H-SiC, the insulator's conduction edge over the channel's valence edge is 0.82 eV below one group's measured value, and the barrier for holes is 0.71 eV above one group's measured value. In the check's Al₂Hf₂O₇ on 4H-SiC, the insulator's conduction edge over the channel's valence edge is 0.24 eV below one group's measured value, and the barrier for holes is 1.01 eV above one group's measured value. Nitrogen moves the valence edge, and this design may miss by another amount.", "quench_ps": 13.8, "partly_crystallised": false, "strongest_bragg_peak_of_the_cations": 0.289, "barriers_ev": {"electrons": 0.431, "holes": 1.746}, "r2scan_gap_at_one_k_point_ev": 1.877, "largest_force_left_ev_angstrom": 0.041, "structure_from_learned_potential": {"lattice_angstrom": [[9.228, 5.328, 0.0], [-9.228, 5.328, 0.0], [0.0, 0.0, 45.468]], "sites_fractional": [["Si", 0.0021, 0.503, 0.6044], ["Si", 0.17, 0.8376, 0.602], ["Si", 0.0021, 1.0, 0.6041], ["Si", 0.1743, 0.339, 0.6055], ["Si", 0.3311, 0.6685, 0.6022], ["Si", 0.3328, 0.1689, 0.6025], ["Si", 0.5031, 0.5013, 0.6025], ["Si", 0.6648, 0.838, 0.6045], ["Si", 0.5001, 0.004, 0.6007], ["Si", 0.6659, 0.3359, 0.6005], ["Si", 0.8397, 0.6722, 0.6044], ["Si", 0.8361, 0.1707, 0.6075], ["C", 0.1652, 0.6675, 0.5886], ["C", 0.3348, 0.0046, 0.5878], ["C", 0.167, 0.1698, 0.5902], ["C", 0.3364, 0.5028, 0.5894], ["C", 0.4995, 0.8357, 0.589], ["C", 0.4992, 0.3349, 0.5878], ["C", 0.67, 0.671, 0.5906], ["C", 0.8343, 0.003, 0.5911], ["C", 0.6706, 0.1697, 0.589], ["C", 0.8354, 0.5033, 0.5899], ["C", 0.0015, 0.8357, 0.5887], ["C", 0.0042, 0.336, 0.5915], ["Si", 0.1659, 0.6662, 0.5474], ["Si", 0.3334, 0.0009, 0.5468], ["Si", 0.1663, 0.1673, 0.548], ["Si", 0.3333, 0.5, 0.5476], ["Si", 0.5001, 0.8336, 0.5473], ["Si", 0.4994, 0.3333, 0.5468], ["Si", 0.6676, 0.6679, 0.5481], ["Si", 0.8334, 0.0008, 0.5486], ["Si", 0.6681, 0.1671, 0.5475], ["Si", 0.8343, 0.5011, 0.5477], ["Si", 0.9997, 0.8336, 0.5475], ["Si", 0.0008, 0.3334, 0.5487], ["C", 0.1667, 0.5, 0.5336], ["C", 0.3333, 0.8333, 0.5336], ["C", 0.1667, 1.0, 0.5336], ["C", 0.3333, 0.3333, 0.5336], ["C", 0.5, 0.6667, 0.5336], ["C", 0.5, 0.1667, 0.5336], ["C", 0.6667, 0.5, 0.5336], ["C", 0.8333, 0.8333, 0.5336], ["C", 0.6667, 1.0, 0.5336], ["C", 0.8333, 0.3333, 0.5336], ["C", 0.0, 0.6667, 0.5336], ["C", 0.0, 0.1667, 0.5336], ["Si", 0.1667, 0.5, 0.492], ["Si", 0.3333, 0.8333, 0.492], ["Si", 0.1667, 1.0, 0.492], ["Si", 0.3333, 0.3333, 0.492], ["Si", 0.5, 0.6667, 0.492], ["Si", 0.5, 0.1667, 0.492], ["Si", 0.6667, 0.5, 0.492], ["Si", 0.8333, 0.8333, 0.492], ["Si", 0.6667, 1.0, 0.492], ["Si", 0.8333, 0.3333, 0.492], ["Si", 0.0, 0.6667, 0.492], ["Si", 0.0, 0.1667, 0.492], ["C", 0.1667, 0.6667, 0.4781], ["C", 0.3333, 0.0, 0.4781], ["C", 0.1667, 0.1667, 0.4781], ["C", 0.3333, 0.5, 0.4781], ["C", 0.5, 0.8333, 0.4781], ["C", 0.5, 0.3333, 0.4781], ["C", 0.6667, 0.6667, 0.4781], ["C", 0.8333, 0.0, 0.4781], ["C", 0.6667, 0.1667, 0.4781], ["C", 0.8333, 0.5, 0.4781], ["C", 0.0, 0.8333, 0.4781], ["C", 0.0, 0.3333, 0.4781], ["Si", 0.1667, 0.6667, 0.4366], ["Si", 0.3333, 0.0, 0.4366], ["Si", 0.1667, 0.1667, 0.4366], ["Si", 0.3333, 0.5, 0.4366], ["Si", 0.5, 0.8333, 0.4366], ["Si", 0.5, 0.3333, 0.4366], ["Si", 0.6667, 0.6667, 0.4366], ["Si", 0.8333, 0.0, 0.4366], ["Si", 0.6667, 0.1667, 0.4366], ["Si", 0.8333, 0.5, 0.4366], ["Si", 0.0, 0.8333, 0.4366], ["Si", 0.0, 0.3333, 0.4366], ["C", 1.0, 0.5, 0.4229], ["C", 0.1667, 0.8333, 0.4229], ["C", 0.0, 0.0, 0.4229], ["C", 0.1667, 0.3333, 0.4229], ["C", 0.3333, 0.6667, 0.4229], ["C", 0.3333, 0.1667, 0.4229], ["C", 0.5, 0.5, 0.4229], ["C", 0.6667, 0.8333, 0.4229], ["C", 0.5, 1.0, 0.4229], ["C", 0.6667, 0.3333, 0.4229], ["C", 0.8333, 0.6667, 0.4229], ["C", 0.8333, 0.1667, 0.4229], ["Si", 1.0, 0.5, 0.3812], ["Si", 0.1667, 0.8333, 0.3812], ["Si", 0.0, 0.0, 0.3812], ["Si", 0.1667, 0.3333, 0.3812], ["Si", 0.3333, 0.6667, 0.3812], ["Si", 0.3333, 0.1667, 0.3812], ["Si", 0.5, 0.5, 0.3812], ["Si", 0.6667, 0.8333, 0.3812], ["Si", 0.5, 1.0, 0.3812], ["Si", 0.6667, 0.3333, 0.3812], ["Si", 0.8333, 0.6667, 0.3812], ["Si", 0.8333, 0.1667, 0.3812], ["C", 0.1667, 0.6667, 0.3673], ["C", 0.3333, 0.0, 0.3673], ["C", 0.1667, 0.1667, 0.3673], ["C", 0.3333, 0.5, 0.3673], ["C", 0.5, 0.8333, 0.3673], ["C", 0.5, 0.3333, 0.3673], ["C", 0.6667, 0.6667, 0.3673], ["C", 0.8333, 0.0, 0.3673], ["C", 0.6667, 0.1667, 0.3673], ["C", 0.8333, 0.5, 0.3673], ["C", 0.0, 0.8333, 0.3673], ["C", 0.0, 0.3333, 0.3673], ["H", 0.1667, 0.6667, 0.3438], ["H", 0.3333, 0.0, 0.3438], ["H", 0.1667, 0.1667, 0.3438], ["H", 0.3333, 0.5, 0.3438], ["H", 0.5, 0.8333, 0.3438], ["H", 0.5, 0.3333, 0.3438], ["H", 0.6667, 0.6667, 0.3438], ["H", 0.8333, 0.0, 0.3438], ["H", 0.6667, 0.1667, 0.3438], ["H", 0.8333, 0.5, 0.3438], ["H", 0.0, 0.8333, 0.3438], ["H", 0.0, 0.3333, 0.3438], ["Si", 0.001, 0.5038, 0.0013], ["Si", 0.1659, 0.8329, 0.9993], ["Si", 0.0009, 0.0074, 0.999], ["Si", 0.1707, 0.3333, 0.0059], ["Si", 0.3287, 0.6615, 0.9996], ["Si", 0.3316, 0.1665, 0.0005], ["Si", 0.4988, 0.5029, 0.0018], ["Si", 0.6629, 0.836, 0.0006], ["Si", 0.4983, 0.0027, 0.9985], ["Si", 0.6652, 0.3367, 0.998], ["Si", 0.8307, 0.6715, 0.9985], ["Si", 0.8342, 0.1726, 1.0], ["C", 0.1678, 0.6688, 0.0141], ["C", 0.3318, 0.9991, 0.0135], ["C", 0.1647, 0.163, 0.0159], ["C", 0.3349, 0.5034, 0.0158], ["C", 0.4952, 0.8329, 0.0129], ["C", 0.4998, 0.3356, 0.0136], ["C", 0.6668, 0.6702, 0.0142], ["C", 0.8324, 0.0032, 0.0128], ["C", 0.6662, 0.1699, 0.0127], ["C", 0.8321, 0.5041, 0.0127], ["C", 0.9992, 0.8373, 0.0118], ["C", 0.0007, 0.3361, 0.0149], ["Si", 0.1675, 0.6676, 0.0556], ["Si", 0.3331, 0.9995, 0.0551], ["Si", 0.166, 0.1647, 0.0565], ["Si", 0.3342, 0.5015, 0.0566], ["Si", 0.4987, 0.8332, 0.055], ["Si", 0.5004, 0.3336, 0.0552], ["Si", 0.6671, 0.6672, 0.0556], ["Si", 0.8333, 0.0007, 0.0551], ["Si", 0.6664, 0.1673, 0.0548], ["Si", 0.8325, 0.5008, 0.0549], ["Si", 0.9999, 0.8343, 0.0547], ["Si", 0.9993, 0.3336, 0.0561], ["C", 0.1667, 0.5, 0.0691], ["C", 0.3333, 0.8333, 0.0691], ["C", 0.1667, 1.0, 0.0691], ["C", 0.3333, 0.3333, 0.0691], ["C", 0.5, 0.6667, 0.0691], ["C", 0.5, 0.1667, 0.0691], ["C", 0.6667, 0.5, 0.0691], ["C", 0.8333, 0.8333, 0.0691], ["C", 0.6667, 1.0, 0.0691], ["C", 0.8333, 0.3333, 0.0691], ["C", 0.0, 0.6667, 0.0691], ["C", 0.0, 0.1667, 0.0691], ["Si", 0.1667, 0.5, 0.1108], ["Si", 0.3333, 0.8333, 0.1108], ["Si", 0.1667, 1.0, 0.1108], ["Si", 0.3333, 0.3333, 0.1108], ["Si", 0.5, 0.6667, 0.1108], ["Si", 0.5, 0.1667, 0.1108], ["Si", 0.6667, 0.5, 0.1108], ["Si", 0.8333, 0.8333, 0.1108], ["Si", 0.6667, 1.0, 0.1108], ["Si", 0.8333, 0.3333, 0.1108], ["Si", 0.0, 0.6667, 0.1108], ["Si", 0.0, 0.1667, 0.1108], ["C", 0.1667, 0.6667, 0.1246], ["C", 0.3333, 0.0, 0.1246], ["C", 0.1667, 0.1667, 0.1246], ["C", 0.3333, 0.5, 0.1246], ["C", 0.5, 0.8333, 0.1246], ["C", 0.5, 0.3333, 0.1246], ["C", 0.6667, 0.6667, 0.1246], ["C", 0.8333, 0.0, 0.1246], ["C", 0.6667, 0.1667, 0.1246], ["C", 0.8333, 0.5, 0.1246], ["C", 0.0, 0.8333, 0.1246], ["C", 0.0, 0.3333, 0.1246], ["Si", 0.1667, 0.6667, 0.1661], ["Si", 0.3333, 0.0, 0.1661], ["Si", 0.1667, 0.1667, 0.1661], ["Si", 0.3333, 0.5, 0.1661], ["Si", 0.5, 0.8333, 0.1661], ["Si", 0.5, 0.3333, 0.1661], ["Si", 0.6667, 0.6667, 0.1661], ["Si", 0.8333, 0.0, 0.1661], ["Si", 0.6667, 0.1667, 0.1661], ["Si", 0.8333, 0.5, 0.1661], ["Si", 0.0, 0.8333, 0.1661], ["Si", 0.0, 0.3333, 0.1661], ["C", 1.0, 0.5, 0.1799], ["C", 0.1667, 0.8333, 0.1799], ["C", 0.0, 0.0, 0.1799], ["C", 0.1667, 0.3333, 0.1799], ["C", 0.3333, 0.6667, 0.1799], ["C", 0.3333, 0.1667, 0.1799], ["C", 0.5, 0.5, 0.1799], ["C", 0.6667, 0.8333, 0.1799], ["C", 0.5, 1.0, 0.1799], ["C", 0.6667, 0.3333, 0.1799], ["C", 0.8333, 0.6667, 0.1799], ["C", 0.8333, 0.1667, 0.1799], ["Si", 1.0, 0.5, 0.2215], ["Si", 0.1667, 0.8333, 0.2215], ["Si", 0.0, 0.0, 0.2215], ["Si", 0.1667, 0.3333, 0.2215], ["Si", 0.3333, 0.6667, 0.2215], ["Si", 0.3333, 0.1667, 0.2215], ["Si", 0.5, 0.5, 0.2215], ["Si", 0.6667, 0.8333, 0.2215], ["Si", 0.5, 1.0, 0.2215], ["Si", 0.6667, 0.3333, 0.2215], ["Si", 0.8333, 0.6667, 0.2215], ["Si", 0.8333, 0.1667, 0.2215], ["C", 0.1667, 0.6667, 0.2354], ["C", 0.3333, 0.0, 0.2354], ["C", 0.1667, 0.1667, 0.2354], ["C", 0.3333, 0.5, 0.2354], ["C", 0.5, 0.8333, 0.2354], ["C", 0.5, 0.3333, 0.2354], ["C", 0.6667, 0.6667, 0.2354], ["C", 0.8333, 0.0, 0.2354], ["C", 0.6667, 0.1667, 0.2354], ["C", 0.8333, 0.5, 0.2354], ["C", 0.0, 0.8333, 0.2354], ["C", 0.0, 0.3333, 0.2354], ["H", 0.1667, 0.6667, 0.2589], ["H", 0.3333, 0.0, 0.2589], ["H", 0.1667, 0.1667, 0.2589], ["H", 0.3333, 0.5, 0.2589], ["H", 0.5, 0.8333, 0.2589], ["H", 0.5, 0.3333, 0.2589], ["H", 0.6667, 0.6667, 0.2589], ["H", 0.8333, 0.0, 0.2589], ["H", 0.6667, 0.1667, 0.2589], ["H", 0.8333, 0.5, 0.2589], ["H", 0.0, 0.8333, 0.2589], ["H", 0.0, 0.3333, 0.2589], ["O", 0.9375, 0.4335, 0.709], ["O", 0.3863, 0.4029, 0.9171], ["Al", 0.2159, 0.2269, 0.7136], ["O", 0.8925, 0.8753, 0.8903], ["Ho", 0.5193, 0.8784, 0.9288], ["O", 0.6466, 0.8365, 0.6408], ["O", 0.9269, 0.3432, 0.8793], ["Al", 0.5419, 0.4643, 0.7221], ["O", 0.6465, 0.326, 0.6369], ["O", 0.6128, 0.6997, 0.9117], ["Ho", 0.0308, 0.8728, 0.9285], ["N", 0.4008, 0.3144, 0.6996], ["O", 0.6548, 0.2618, 0.904], ["O", 0.998, 0.5018, 0.641], ["Ho", 0.7847, 0.0403, 0.8002], ["O", 0.7188, 0.8681, 0.7665], ["O", 0.4902, 0.5611, 0.7455], ["Ho", 0.8606, 0.5547, 0.7386], ["N", 0.101, 0.3734, 0.9254], ["Al", 0.6746, 0.9708, 0.738], ["Al", 0.1862, 0.1781, 0.7873], ["O", 0.4751, 0.9585, 0.8812], ["O", 0.2462, 0.4869, 0.8669], ["Ho", 0.8552, 0.3707, 0.9297], ["Ho", 0.4676, 0.5236, 0.8762], ["O", 0.3536, 0.1698, 0.7996], ["Al", 0.7525, 0.5309, 0.8131], ["O", 0.4018, 0.2824, 0.8632], ["O", 0.1182, 0.0464, 0.7025], ["Ho", 0.8081, 0.3404, 0.6682], ["O", 0.2106, 0.7948, 0.8555], ["O", 0.1502, 0.8094, 0.9632], ["O", 0.849, 0.86, 0.6922], ["O", 0.0362, 0.9946, 0.7868], ["Al", 0.4818, 0.207, 0.7155], ["O", 0.0104, 0.515, 0.9656], ["O", 0.5006, 0.0034, 0.9629], ["Al", 0.3665, 0.4111, 0.6652], ["O", 0.5975, 0.0448, 0.8231], ["N", 0.5089, 0.8532, 0.7193], ["Ho", 0.9414, 0.0902, 0.6742], ["O", 0.1194, 0.3098, 0.6985], ["O", 0.6503, 0.8246, 0.9643], ["O", 0.823, 0.0094, 0.8486], ["Al", 0.649, 0.6718, 0.9481], ["O", 0.6721, 0.0922, 0.7636], ["Al", 0.9319, 0.397, 0.8002], ["O", 0.8492, 0.6796, 0.6409], ["O", 0.2341, 0.8061, 0.7863], ["Ho", 0.0102, 0.3177, 0.7397], ["O", 0.011, 0.9946, 0.6401], ["Ho", 0.0181, 0.583, 0.8663], ["Ho", 0.546, 0.1761, 0.7795], ["Al", 0.3945, 0.3127, 0.8247], ["O", 0.5963, 0.3473, 0.7427], ["O", 0.9983, 0.6248, 0.915], ["O", 0.1884, 0.3224, 0.9707], ["Ho", 0.0509, 0.8442, 0.6716], ["O", 0.7554, 0.3675, 0.8072], ["O", 0.3208, 0.6679, 0.6378], ["Al", 0.2372, 0.1315, 0.8741], ["O", 0.6672, 0.3407, 0.9621], ["N", 0.355, 0.6351, 0.8058], ["O", 0.0072, 0.0336, 0.9615], ["Al", 0.7152, 0.8531, 0.8835], ["N", 0.4135, 0.5838, 0.6863], ["O", 0.2581, 0.614, 0.7428], ["O", 0.1712, 0.2295, 0.751], ["O", 0.0965, 0.1781, 0.8816], ["Al", 0.4946, 0.1687, 0.6516], ["O", 0.7191, 0.9983, 0.9035], ["Al", 0.9748, 0.0153, 0.8631], ["O", 0.8571, 0.0851, 0.724], ["Ho", 0.4597, 0.2322, 0.9277], ["O", 0.7112, 0.5639, 0.7056], ["O", 0.8142, 0.6877, 0.9618], ["O", 0.3916, 0.0702, 0.7409], ["Ho", 0.2709, 0.8401, 0.7324], ["O", 0.5081, 0.4922, 0.6389], ["Al", 0.4212, 0.6549, 0.7231], ["O", 0.5683, 0.1753, 0.6866], ["Al", 0.2174, 0.6337, 0.7798], ["O", 0.3291, 0.1634, 0.9656], ["Al", 0.2246, 0.4707, 0.8264], ["N", 0.8376, 0.179, 0.6452], ["O", 0.0174, 0.5173, 0.7709], ["Al", 0.1466, 0.6574, 0.9418], ["N", 0.2284, 0.3118, 0.8164], ["Ho", 0.4257, 0.8301, 0.8364], ["O", 0.2308, 0.7597, 0.6882], ["O", 0.1783, 0.8478, 0.6369], ["Al", 0.2925, 0.8918, 0.8891], ["Al", 0.291, 0.4528, 0.9428], ["O", 0.1182, 0.0033, 0.8471], ["O", 0.2029, 0.3546, 0.6424], ["Al", 0.0936, 0.3422, 0.8863], ["Ho", 0.1687, 0.5319, 0.6736], ["O", 0.3458, 0.1772, 0.639], ["O", 0.568, 0.4836, 0.8231], ["N", 0.2474, 0.0237, 0.9046], ["O", 0.495, 0.5231, 0.9655], ["Ho", 0.9469, 0.9279, 0.7378], ["O", 0.2835, 0.7622, 0.9155], ["O", 0.028, 0.7755, 0.7311], ["O", 0.9457, 0.2504, 0.7883], ["O", 0.5705, 0.7506, 0.8579], ["O", 0.0641, 0.4866, 0.827], ["Ho", 0.6774, 0.6808, 0.6681], ["Ho", 0.4629, 0.8397, 0.6688], ["Ho", 0.5704, 0.6498, 0.7868], ["O", 0.3068, 0.6305, 0.9623], ["O", 0.8619, 0.1932, 0.9638], ["O", 0.494, 0.0147, 0.6373], ["Ho", 0.6962, 0.1382, 0.8703], ["Al", 0.0264, 0.2109, 0.9493], ["O", 0.7796, 0.629, 0.7806], ["Ho", 0.083, 0.8458, 0.8122], ["O", 0.8984, 0.645, 0.8364]]}, "structure_after_r2scan": {"lattice_angstrom": [[9.228, 5.328, 0.0], [-9.228, 5.328, 0.0], [0.0, 0.0, 45.468]], "sites_fractional": [["Si", 0.001, 0.5, 0.6041], ["Si", 0.1691, 0.8352, 0.602], ["Si", 0.001, 0.9967, 0.604], ["Si", 0.1738, 0.3362, 0.6046], ["Si", 0.33, 0.6648, 0.6018], ["Si", 0.3329, 0.1667, 0.602], ["Si", 0.5026, 0.4984, 0.6018], ["Si", 0.664, 0.8338, 0.6042], ["Si", 0.499, 0.0004, 0.6005], ["Si", 0.6649, 0.3323, 0.6005], ["Si", 0.8377, 0.669, 0.604], ["Si", 0.8359, 0.1669, 0.6069], ["C", 0.1644, 0.6653, 0.5886], ["C", 0.334, 0.0019, 0.5877], ["C", 0.1662, 0.1667, 0.5901], ["C", 0.3362, 0.5004, 0.5889], ["C", 0.4989, 0.8328, 0.589], ["C", 0.4993, 0.3325, 0.5876], ["C", 0.6691, 0.6683, 0.5902], ["C", 0.8336, 0.9995, 0.5909], ["C", 0.6697, 0.1666, 0.5889], ["C", 0.8342, 0.5003, 0.5899], ["C", 0.0008, 0.833, 0.5887], ["C", 0.0037, 0.3337, 0.5911], ["Si", 0.1656, 0.6658, 0.5474], ["Si", 0.3332, 0.0005, 0.5469], ["Si", 0.1662, 0.1666, 0.5479], ["Si", 0.3334, 0.4997, 0.5475], ["Si", 0.4999, 0.8331, 0.5474], ["Si", 0.4995, 0.3329, 0.5467], ["Si", 0.6675, 0.6674, 0.548], ["Si", 0.8332, 0.0, 0.5485], ["Si", 0.668, 0.1665, 0.5475], ["Si", 0.834, 0.5005, 0.5477], ["Si", 0.9996, 0.8331, 0.5475], ["Si", 0.0008, 0.3331, 0.5486], ["C", 0.1667, 0.5, 0.5336], ["C", 0.3333, 0.8333, 0.5336], ["C", 0.1667, 1.0, 0.5336], ["C", 0.3333, 0.3333, 0.5336], ["C", 0.5, 0.6667, 0.5336], ["C", 0.5, 0.1667, 0.5336], ["C", 0.6667, 0.5, 0.5336], ["C", 0.8333, 0.8333, 0.5336], ["C", 0.6667, 1.0, 0.5336], ["C", 0.8333, 0.3333, 0.5336], ["C", 0.0, 0.6667, 0.5336], ["C", 0.0, 0.1667, 0.5336], ["Si", 0.1667, 0.5, 0.492], ["Si", 0.3333, 0.8333, 0.492], ["Si", 0.1667, 1.0, 0.492], ["Si", 0.3333, 0.3333, 0.492], ["Si", 0.5, 0.6667, 0.492], ["Si", 0.5, 0.1667, 0.492], ["Si", 0.6667, 0.5, 0.492], ["Si", 0.8333, 0.8333, 0.492], ["Si", 0.6667, 1.0, 0.492], ["Si", 0.8333, 0.3333, 0.492], ["Si", 0.0, 0.6667, 0.492], ["Si", 0.0, 0.1667, 0.492], ["C", 0.1667, 0.6667, 0.4781], ["C", 0.3333, 0.0, 0.4781], ["C", 0.1667, 0.1667, 0.4781], ["C", 0.3333, 0.5, 0.4781], ["C", 0.5, 0.8333, 0.4781], ["C", 0.5, 0.3333, 0.4781], ["C", 0.6667, 0.6667, 0.4781], ["C", 0.8333, 0.0, 0.4781], ["C", 0.6667, 0.1667, 0.4781], ["C", 0.8333, 0.5, 0.4781], ["C", 0.0, 0.8333, 0.4781], ["C", 0.0, 0.3333, 0.4781], ["Si", 0.1667, 0.6667, 0.4366], ["Si", 0.3333, 0.0, 0.4366], ["Si", 0.1667, 0.1667, 0.4366], ["Si", 0.3333, 0.5, 0.4366], ["Si", 0.5, 0.8333, 0.4366], ["Si", 0.5, 0.3333, 0.4366], ["Si", 0.6667, 0.6667, 0.4366], ["Si", 0.8333, 0.0, 0.4366], ["Si", 0.6667, 0.1667, 0.4366], ["Si", 0.8333, 0.5, 0.4366], ["Si", 0.0, 0.8333, 0.4366], ["Si", 0.0, 0.3333, 0.4366], ["C", 1.0, 0.5, 0.4229], ["C", 0.1667, 0.8333, 0.4229], ["C", 0.0, 0.0, 0.4229], ["C", 0.1667, 0.3333, 0.4229], ["C", 0.3333, 0.6667, 0.4229], ["C", 0.3333, 0.1667, 0.4229], ["C", 0.5, 0.5, 0.4229], ["C", 0.6667, 0.8333, 0.4229], ["C", 0.5, 1.0, 0.4229], ["C", 0.6667, 0.3333, 0.4229], ["C", 0.8333, 0.6667, 0.4229], ["C", 0.8333, 0.1667, 0.4229], ["Si", 1.0, 0.5, 0.3812], ["Si", 0.1667, 0.8333, 0.3812], ["Si", 0.0, 0.0, 0.3812], ["Si", 0.1667, 0.3333, 0.3812], ["Si", 0.3333, 0.6667, 0.3812], ["Si", 0.3333, 0.1667, 0.3812], ["Si", 0.5, 0.5, 0.3812], ["Si", 0.6667, 0.8333, 0.3812], ["Si", 0.5, 1.0, 0.3812], ["Si", 0.6667, 0.3333, 0.3812], ["Si", 0.8333, 0.6667, 0.3812], ["Si", 0.8333, 0.1667, 0.3812], ["C", 0.1667, 0.6667, 0.3673], ["C", 0.3333, 0.0, 0.3673], ["C", 0.1667, 0.1667, 0.3673], ["C", 0.3333, 0.5, 0.3673], ["C", 0.5, 0.8333, 0.3673], ["C", 0.5, 0.3333, 0.3673], ["C", 0.6667, 0.6667, 0.3673], ["C", 0.8333, 0.0, 0.3673], ["C", 0.6667, 0.1667, 0.3673], ["C", 0.8333, 0.5, 0.3673], ["C", 0.0, 0.8333, 0.3673], ["C", 0.0, 0.3333, 0.3673], ["H", 0.1667, 0.6667, 0.3438], ["H", 0.3333, 0.0, 0.3438], ["H", 0.1667, 0.1667, 0.3438], ["H", 0.3333, 0.5, 0.3438], ["H", 0.5, 0.8333, 0.3438], ["H", 0.5, 0.3333, 0.3438], ["H", 0.6667, 0.6667, 0.3438], ["H", 0.8333, 0.0, 0.3438], ["H", 0.6667, 0.1667, 0.3438], ["H", 0.8333, 0.5, 0.3438], ["H", 0.0, 0.8333, 0.3438], ["H", 0.0, 0.3333, 0.3438], ["Si", 0.0006, 0.5007, 0.0008], ["Si", 0.1655, 0.8293, 0.9988], ["Si", 0.0009, 0.0043, 0.9987], ["Si", 0.1702, 0.3311, 0.0058], ["Si", 0.3281, 0.659, 0.9993], ["Si", 0.3306, 0.1639, 0.0002], ["Si", 0.4968, 0.4994, 0.0015], ["Si", 0.6625, 0.8333, 1.0], ["Si", 0.498, 0.0007, 0.9975], ["Si", 0.6653, 0.3342, 0.9973], ["Si", 0.8305, 0.6684, 0.9983], ["Si", 0.8348, 0.1702, 0.9994], ["C", 0.167, 0.6661, 0.0139], ["C", 0.3315, 0.9967, 0.013], ["C", 0.1643, 0.161, 0.0159], ["C", 0.3342, 0.5012, 0.0157], ["C", 0.4954, 0.8315, 0.0123], ["C", 0.4995, 0.3333, 0.0132], ["C", 0.6659, 0.6675, 0.0137], ["C", 0.832, 0.0006, 0.0124], ["C", 0.6663, 0.1675, 0.012], ["C", 0.8319, 0.5015, 0.0123], ["C", 0.9993, 0.8346, 0.0114], ["C", 0.0003, 0.3337, 0.0147], ["Si", 0.1674, 0.667, 0.0554], ["Si", 0.333, 0.9988, 0.0548], ["Si", 0.1658, 0.1642, 0.0563], ["Si", 0.3341, 0.5011, 0.0565], ["Si", 0.4985, 0.8329, 0.0547], ["Si", 0.5003, 0.3332, 0.055], ["Si", 0.6668, 0.6666, 0.0554], ["Si", 0.8332, 0.0002, 0.0549], ["Si", 0.6664, 0.1667, 0.0545], ["Si", 0.8325, 0.5003, 0.0547], ["Si", 0.0, 0.8339, 0.0545], ["Si", 0.9992, 0.3332, 0.0559], ["C", 0.1667, 0.5, 0.0691], ["C", 0.3333, 0.8333, 0.0691], ["C", 0.1667, 1.0, 0.0691], ["C", 0.3333, 0.3333, 0.0691], ["C", 0.5, 0.6667, 0.0691], ["C", 0.5, 0.1667, 0.0691], ["C", 0.6667, 0.5, 0.0691], ["C", 0.8333, 0.8333, 0.0691], ["C", 0.6667, 1.0, 0.0691], ["C", 0.8333, 0.3333, 0.0691], ["C", 0.0, 0.6667, 0.0691], ["C", 0.0, 0.1667, 0.0691], ["Si", 0.1667, 0.5, 0.1108], ["Si", 0.3333, 0.8333, 0.1108], ["Si", 0.1667, 1.0, 0.1108], ["Si", 0.3333, 0.3333, 0.1108], ["Si", 0.5, 0.6667, 0.1108], ["Si", 0.5, 0.1667, 0.1108], ["Si", 0.6667, 0.5, 0.1108], ["Si", 0.8333, 0.8333, 0.1108], ["Si", 0.6667, 1.0, 0.1108], ["Si", 0.8333, 0.3333, 0.1108], ["Si", 0.0, 0.6667, 0.1108], ["Si", 0.0, 0.1667, 0.1108], ["C", 0.1667, 0.6667, 0.1246], ["C", 0.3333, 0.0, 0.1246], ["C", 0.1667, 0.1667, 0.1246], ["C", 0.3333, 0.5, 0.1246], ["C", 0.5, 0.8333, 0.1246], ["C", 0.5, 0.3333, 0.1246], ["C", 0.6667, 0.6667, 0.1246], ["C", 0.8333, 0.0, 0.1246], ["C", 0.6667, 0.1667, 0.1246], ["C", 0.8333, 0.5, 0.1246], ["C", 0.0, 0.8333, 0.1246], ["C", 0.0, 0.3333, 0.1246], ["Si", 0.1667, 0.6667, 0.1661], ["Si", 0.3333, 0.0, 0.1661], ["Si", 0.1667, 0.1667, 0.1661], ["Si", 0.3333, 0.5, 0.1661], ["Si", 0.5, 0.8333, 0.1661], ["Si", 0.5, 0.3333, 0.1661], ["Si", 0.6667, 0.6667, 0.1661], ["Si", 0.8333, 0.0, 0.1661], ["Si", 0.6667, 0.1667, 0.1661], ["Si", 0.8333, 0.5, 0.1661], ["Si", 0.0, 0.8333, 0.1661], ["Si", 0.0, 0.3333, 0.1661], ["C", 1.0, 0.5, 0.1799], ["C", 0.1667, 0.8333, 0.1799], ["C", 0.0, 0.0, 0.1799], ["C", 0.1667, 0.3333, 0.1799], ["C", 0.3333, 0.6667, 0.1799], ["C", 0.3333, 0.1667, 0.1799], ["C", 0.5, 0.5, 0.1799], ["C", 0.6667, 0.8333, 0.1799], ["C", 0.5, 1.0, 0.1799], ["C", 0.6667, 0.3333, 0.1799], ["C", 0.8333, 0.6667, 0.1799], ["C", 0.8333, 0.1667, 0.1799], ["Si", 1.0, 0.5, 0.2215], ["Si", 0.1667, 0.8333, 0.2215], ["Si", 0.0, 0.0, 0.2215], ["Si", 0.1667, 0.3333, 0.2215], ["Si", 0.3333, 0.6667, 0.2215], ["Si", 0.3333, 0.1667, 0.2215], ["Si", 0.5, 0.5, 0.2215], ["Si", 0.6667, 0.8333, 0.2215], ["Si", 0.5, 1.0, 0.2215], ["Si", 0.6667, 0.3333, 0.2215], ["Si", 0.8333, 0.6667, 0.2215], ["Si", 0.8333, 0.1667, 0.2215], ["C", 0.1667, 0.6667, 0.2354], ["C", 0.3333, 0.0, 0.2354], ["C", 0.1667, 0.1667, 0.2354], ["C", 0.3333, 0.5, 0.2354], ["C", 0.5, 0.8333, 0.2354], ["C", 0.5, 0.3333, 0.2354], ["C", 0.6667, 0.6667, 0.2354], ["C", 0.8333, 0.0, 0.2354], ["C", 0.6667, 0.1667, 0.2354], ["C", 0.8333, 0.5, 0.2354], ["C", 0.0, 0.8333, 0.2354], ["C", 0.0, 0.3333, 0.2354], ["H", 0.1667, 0.6667, 0.2589], ["H", 0.3333, 0.0, 0.2589], ["H", 0.1667, 0.1667, 0.2589], ["H", 0.3333, 0.5, 0.2589], ["H", 0.5, 0.8333, 0.2589], ["H", 0.5, 0.3333, 0.2589], ["H", 0.6667, 0.6667, 0.2589], ["H", 0.8333, 0.0, 0.2589], ["H", 0.6667, 0.1667, 0.2589], ["H", 0.8333, 0.5, 0.2589], ["H", 0.0, 0.8333, 0.2589], ["H", 0.0, 0.3333, 0.2589], ["O", 0.9343, 0.4154, 0.7086], ["O", 0.3882, 0.3831, 0.9169], ["Al", 0.2138, 0.2096, 0.7122], ["O", 0.8903, 0.8557, 0.8905], ["Ho", 0.5164, 0.867, 0.929], ["O", 0.6451, 0.8273, 0.6406], ["O", 0.9263, 0.327, 0.879], ["Al", 0.5438, 0.4485, 0.7212], ["O", 0.647, 0.3188, 0.6369], ["O", 0.6073, 0.682, 0.9116], ["Ho", 0.0317, 0.8649, 0.9289], ["N", 0.4003, 0.2993, 0.6986], ["O", 0.6561, 0.2466, 0.9036], ["O", 0.9949, 0.4951, 0.6409], ["Ho", 0.7781, 0.0204, 0.8001], ["O", 0.7166, 0.8493, 0.7663], ["O", 0.4922, 0.5476, 0.744], ["Ho", 0.8625, 0.5408, 0.7373], ["N", 0.1081, 0.3649, 0.9243], ["Al", 0.6714, 0.9514, 0.738], ["Al", 0.1832, 0.1568, 0.7863], ["O", 0.4734, 0.9425, 0.8812], ["O", 0.2488, 0.467, 0.8658], ["Ho", 0.8566, 0.3632, 0.9292], ["Ho", 0.4653, 0.5014, 0.8762], ["O", 0.3505, 0.1474, 0.7989], ["Al", 0.7516, 0.5112, 0.8108], ["O", 0.3973, 0.2666, 0.8617], ["O", 0.1144, 0.0305, 0.7004], ["Ho", 0.8076, 0.33, 0.6676], ["O", 0.2105, 0.7755, 0.8549], ["O", 0.1496, 0.8016, 0.9625], ["O", 0.8432, 0.8476, 0.6921], ["O", 0.0369, 0.972, 0.786], ["Al", 0.4804, 0.1907, 0.7149], ["O", 0.0096, 0.5071, 0.9651], ["O", 0.4988, 0.0015, 0.9615], ["Al", 0.3655, 0.3976, 0.664], ["O", 0.5973, 0.023, 0.8242], ["N", 0.5098, 0.8377, 0.7176], ["Ho", 0.9344, 0.0761, 0.6741], ["O", 0.1167, 0.2926, 0.6975], ["O", 0.649, 0.8188, 0.9636], ["O", 0.8195, 0.9853, 0.8482], ["Al", 0.648, 0.6649, 0.9482], ["O", 0.6615, 0.0659, 0.7642], ["Al", 0.9314, 0.3768, 0.7991], ["O", 0.8445, 0.6756, 0.6405], ["O", 0.2228, 0.7864, 0.7831], ["Ho", 0.0077, 0.2992, 0.7387], ["O", 0.0065, 0.9876, 0.64], ["Ho", 0.016, 0.5655, 0.865], ["Ho", 0.5439, 0.1611, 0.7782], ["Al", 0.3933, 0.2949, 0.8231], ["O", 0.5952, 0.33, 0.7418], ["O", 0.999, 0.6098, 0.9139], ["O", 0.189, 0.3187, 0.9707], ["Ho", 0.0407, 0.8294, 0.6709], ["O", 0.7542, 0.3482, 0.8044], ["O", 0.3182, 0.6604, 0.6373], ["Al", 0.2358, 0.1161, 0.874], ["O", 0.6675, 0.336, 0.9613], ["N", 0.354, 0.6216, 0.8047], ["O", 0.0077, 0.0277, 0.961], ["Al", 0.7117, 0.8322, 0.8836], ["N", 0.4104, 0.5694, 0.6849], ["O", 0.2584, 0.6, 0.7414], ["O", 0.1606, 0.1991, 0.7494], ["O", 0.093, 0.161, 0.8808], ["Al", 0.4934, 0.1623, 0.6516], ["O", 0.7145, 0.9781, 0.9031], ["Al", 0.9721, 0.9948, 0.8632], ["O", 0.8541, 0.0705, 0.724], ["Ho", 0.4612, 0.213, 0.9284], ["O", 0.7118, 0.5459, 0.704], ["O", 0.8142, 0.6826, 0.9614], ["O", 0.3898, 0.0529, 0.7398], ["Ho", 0.2685, 0.8228, 0.7313], ["O", 0.5082, 0.4873, 0.638], ["Al", 0.4207, 0.6399, 0.7218], ["O", 0.5685, 0.1627, 0.686], ["Al", 0.2164, 0.6183, 0.7785], ["O", 0.3265, 0.1593, 0.9652], ["Al", 0.2256, 0.4551, 0.8253], ["N", 0.839, 0.1723, 0.6446], ["O", 0.017, 0.4959, 0.7696], ["Al", 0.1478, 0.6476, 0.9417], ["N", 0.233, 0.3011, 0.813], ["Ho", 0.4294, 0.8088, 0.8378], ["O", 0.2315, 0.7444, 0.6873], ["O", 0.1766, 0.8452, 0.6371], ["Al", 0.2898, 0.8747, 0.8887], ["Al", 0.2978, 0.4413, 0.9426], ["O", 0.1172, 0.9868, 0.8468], ["O", 0.2031, 0.3505, 0.6413], ["Al", 0.0936, 0.3269, 0.8858], ["Ho", 0.1686, 0.5197, 0.6725], ["O", 0.3482, 0.177, 0.6386], ["O", 0.5677, 0.4633, 0.8207], ["N", 0.2459, 0.0075, 0.9042], ["O", 0.4902, 0.5175, 0.965], ["Ho", 0.9515, 0.9179, 0.7366], ["O", 0.2837, 0.7474, 0.915], ["O", 0.024, 0.7594, 0.7275], ["O", 0.9389, 0.2269, 0.7868], ["O", 0.5681, 0.7281, 0.8578], ["O", 0.0611, 0.4641, 0.8265], ["Ho", 0.6718, 0.6696, 0.6683], ["Ho", 0.4596, 0.83, 0.6678], ["Ho", 0.5693, 0.6311, 0.7855], ["O", 0.3068, 0.6278, 0.9621], ["O", 0.8644, 0.1898, 0.9629], ["O", 0.4912, 0.0076, 0.637], ["Ho", 0.6955, 0.1186, 0.8708], ["Al", 0.0298, 0.2062, 0.9492], ["O", 0.7744, 0.6076, 0.7782], ["Ho", 0.0858, 0.83, 0.812], ["O", 0.9003, 0.6249, 0.8338]]}, "definitions": "The barrier for holes is the channel's valence edge less the insulator's, and that for electrons is the insulator's conduction edge less the channel's. By our own rule, the glass's valence edge passes over one filled level for every 20 anions, which in oxides usually puts it 0.2 to 0.7 eV under the highest, and with nitrogen can put it further. Its conduction edge passes over up to as many empty levels that are spread over fewer than ten atoms.", "run_times": ["r²SCAN and HSE06 on the channel's crystal in our DFT code (8 atoms): 8 s on 16 vCPUs (Intel Xeon).", "melt, quench and vibrations of the glass with PET-MAD, 6 runs (107 atoms): 2,493 to 2,924 s each on 4 vCPUs (AMD EPYC).", "r²SCAN relaxation of the glass in our DFT code, 6 runs (107 atoms): 210 to 555 s each on 16 vCPUs (Intel Xeon).", "levels of the glass in our DFT code, once with HSE06 and twice with dielectric-dependent PBE0, 6 runs (107 atoms): 309 to 579 s each on 16 vCPUs (Intel Xeon).", "melt and quench of the insulator on the channel with PET-MAD, 10 runs (286 atoms): 838 to 1,569 s each on 16 vCPUs (AMD EPYC, Intel Xeon).", "r²SCAN relaxation of the stack in our DFT code, 10 runs (382 atoms): 249 to 784 s each on 16 vCPUs (Intel Xeon)."]}